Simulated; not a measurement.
{"series": "Rh(C2H4)2(Cp)* → Rh(C2H4)2* + (Cp)* (Cp is cyclopentadienyl, C5H5), on the clean faces of conductors", "what_changes": "the face", "about": "These values are gathered from the members' own records, and the series may have further members that aren't given here. A pair of members is compared in the methods that have both. The methods disagree on it if two put it in opposite orders, each by more than any stated margin, and it's otherwise too close to tell if one is within that margin. Signs are counted likewise. A percentage is null where the mean size is within the margin. Agreement between methods doesn't show that they're right.", "quantities": [{"quantity": "the reaction's energy, in eV", "methods_and_checks": ["Plane-wave PAW DFT. rev-vdW-DF2 made the structures and vibrations, from starts that learned potentials proposed, and r²SCAN+rVV10, optB88-vdW and RPBE are single points on those structures. optB88-vdW is close kin to rev-vdW-DF2, so their agreement shows little, and RPBE has no dispersion, so it binds large fragments too weakly. A star marks what is adsorbed. Each fragment is alone in its cell on a clean face, where a film that grows is crowded and rough. Energies are electronic, with no zero-point energy unless they say so. Against 9 binding energies of H, O and small molecules on Ru, Rh and Ir, derived from measurements, the mean absolute error was 0.33 eV (29% of the mean size) in rev-vdW-DF2, 0.49 (43%) in r²SCAN+rVV10, 0.33 (29%) in optB88-vdW and 0.29 (25%) in RPBE. In rev-vdW-DF2, all of them were too strong. RPBE's error is mostly that of NH₃ and two alkanes, which it binds too weakly or not at all. In rev-vdW-DF2, 7 differences between them of over 0.2 eV (0.61 on average) were 25% off, and 100% had the right sign. So rev-vdW-DF2 missed our pass mark (0.2 eV and 25%, with differences under 50% off and 85% right in sign). Trends between faces are barely tested. No measured case had a halogen, a precursor or a large ligand, or was on Mo or a compound. In all 26 whole reactions that were checked against tabulated enthalpies (of metal halides, carbonyls and RuO₄), all four methods put the way from the gaseous precursor to the film too far uphill, by a mean 1.6 to 1.9 eV a molecule (47% to 57% of the mean size). Their spread doesn't show this error, and how it's shared among the steps is unknown."], "members": [{"member": "MnP-type RhSi(011)", "note": "Rh(C2H4)2(Cp)* is taken as it lands from the gas, with no full bond from its Rh to the slab. A form with one may be much lower, and may be the one in which it lands on another face.", "rev-vdW-DF2": -1.7, "r²SCAN+rVV10": -1.79, "optB88-vdW": -1.65, "RPBE": -1.22}, {"member": "Rh(100)", "note": "Rh(C2H4)2(Cp)* has a ring that lies on the slab, and holds its Rh by only one carbon, so it's well on the way to splitting.", "rev-vdW-DF2": -1.25, "r²SCAN+rVV10": -1.26, "optB88-vdW": -1.31, "RPBE": -1.47}, {"member": "Rh(111)", "note": "Rh(C2H4)2(Cp)* is taken as it lands from the gas, with no full bond from its Rh to the slab. A form with one may be much lower, and may be the one in which it lands on another face.", "rev-vdW-DF2": -1.89, "r²SCAN+rVV10": -2.1, "optB88-vdW": -1.87, "RPBE": -1.26}, {"member": "Rh(211)", "note": "Rh(C2H4)2(Cp)* has a ring that lies on the slab, and holds its Rh by only one carbon, so it's well on the way to splitting. Rh(C2H4)2* has a pose 0.15 eV lower in rev-vdW-DF2 that counts as broken, though its Rh–C distance is only 2.75 Å, so its energy depends on where a bond is taken to end.", "rev-vdW-DF2": -1.64, "r²SCAN+rVV10": -1.71, "optB88-vdW": -1.62, "RPBE": -2.01}, {"member": "RhAl(110)", "note": "Rh(C2H4)2(Cp)* is taken as it lands from the gas, with no full bond from its Rh to the slab. A form with one may be much lower, and may be the one in which it lands on another face.", "rev-vdW-DF2": -1.51, "r²SCAN+rVV10": -1.64, "optB88-vdW": -1.46, "RPBE": -0.77}], "agreement": {"margin": 0.05, "all methods but RPBE": {"on_each_member's_sign": {"agree": 5, "disagree": 0}, "on_each_pair's_order": {"agree": 9, "disagree": 0, "too_close_to_tell": 1}}, "all methods": {"on_each_member's_sign": {"agree": 5, "disagree": 0}, "on_each_pair's_order": {"agree": 4, "disagree": 5, "too_close_to_tell": 1}}, "r²SCAN+rVV10 against rev-vdW-DF2": {"on_each_member's_sign": {"agree": 5, "disagree": 0}, "on_each_pair's_order": {"agree": 10, "disagree": 0}, "mean_difference": -0.102, "mean_absolute_difference_as_percent_of_the_mean_size": 6.4, "mean_absolute_difference_in_changes_between_members_as_percent_of_their_mean_size": 31.3}, "optB88-vdW against rev-vdW-DF2": {"on_each_member's_sign": {"agree": 5, "disagree": 0}, "on_each_pair's_order": {"agree": 9, "disagree": 0, "too_close_to_tell": 1}, "mean_difference": 0.016, "mean_absolute_difference_as_percent_of_the_mean_size": 2.5, "mean_absolute_difference_in_changes_between_members_as_percent_of_their_mean_size": 17.0}, "RPBE against rev-vdW-DF2": {"on_each_member's_sign": {"agree": 5, "disagree": 0}, "on_each_pair's_order": {"agree": 4, "disagree": 5, "too_close_to_tell": 1}, "mean_difference": 0.252, "mean_absolute_difference_as_percent_of_the_mean_size": 30.5, "mean_absolute_difference_in_changes_between_members_as_percent_of_their_mean_size": 208.8}}}, {"quantity": "the barrier, as the rise from the reactants to the highest of them, the top and the products, in eV", "methods_and_checks": ["Plane-wave PAW DFT. rev-vdW-DF2 made the structures and vibrations, from starts that learned potentials proposed, and r²SCAN+rVV10, optB88-vdW and RPBE are single points on those structures. optB88-vdW is close kin to rev-vdW-DF2, so their agreement shows little, and RPBE has no dispersion, so it binds large fragments too weakly. A star marks what is adsorbed. Each fragment is alone in its cell on a clean face, where a film that grows is crowded and rough. Energies are electronic, with no zero-point energy unless they say so. Against 15 barriers of small molecules on Ru, Rh, Ir and NiAl, derived from measurements (three are those of functionals that match molecular beams, one of them RPBE), the mean absolute error was 0.41 eV (46% of the mean size) in rev-vdW-DF2, 0.50 (55%) in r²SCAN+rVV10, 0.35 (39%) in optB88-vdW and 0.16 (18%) in RPBE. On average rev-vdW-DF2 put the 7 from the gas 0.56 eV (77%) too low, the 5 splittings on the surface 0.29 eV (31%) too low and the 3 recombinations 0.28 eV (22%) too high. In rev-vdW-DF2, 29 differences between them of over 0.2 eV (0.87 on average) were 58% off, and 86% had the right sign. So rev-vdW-DF2 missed our pass mark (0.2 eV and 25%, with differences under 50% off and 85% right in sign). RPBE met it. Trends between faces are barely tested. No measured case had a halogen, a precursor or a large ligand, or was on Mo or a silicide. In all 26 whole reactions that were checked against tabulated enthalpies (of metal halides, carbonyls and RuO₄), all four methods put the way from the gaseous precursor to the film too far uphill, by a mean 1.6 to 1.9 eV a molecule (47% to 57% of the mean size). Their spread doesn't show this error, and how it's shared among the steps is unknown."]}]}